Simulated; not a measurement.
{"formula": "Y2NiIr", "space_group": "Amm2", "property": "Mössbauer parameters", "of": {"nucleus": "193Ir"}, "method": {"name": "r²SCAN", "program": "dft", "known_error": "These runs use's own PAW data, which differ from the ground state's."}, "notes": ["Spin–orbit coupling is left out, which can move the gradients at and beside Ir. In our tests it moved some heavy elements' by next to nothing, and Bi's in Bi₂Se₃ by over half."], "caution": "The crystal's structure or ground state is in some doubt; see the notes after the results.", "values": {"sites": {"Ir": {"isomer_shift_mm_per_s": 2.35, "quadrupole_splitting_mm_per_s": 2.41, "Vzz_1e21_V_per_m2": 15.0, "asymmetry": 0.52, "Vzz_axis": "along b"}}}, "structure": {"cell": {"a": 4.041, "b": 3.931, "c": 10.496}, "sites": [["Y", "2a", 0, 0, 0], ["Y", "2b", 0.5, 0, 0.2866], ["Ni", "2a", 0, 0, 0.7158], ["Ir", "2b", 0.5, 0, 0.5717]], "relaxed_in": "r²SCAN", "starting_structure": "a calculated one from the Alexandria database"}, "ground_state": {"method": "r²SCAN", "program": "dft", "energy_above_hull_meV_per_atom": 22, "magnetic_order": "none"}, "notes_on_the_results": {"notes": ["The parameters are for atoms at rest. Velocities are for the γ ray of 73 keV. The splitting has the sign of eQVzz, for the ground level's tabulated quadrupole moment Q of +751 mb (Stone, IAEA, INDC(NDS)-0833, 2021).", "By Löwdin's projections in the DFT code, Ir's d orbitals hold 8.25 electrons, and dxy + dx²−y² − (dxz + dyz)/2 − dz² is −0.05, with z along the axis of Vzz. These counts move charge from anions to cations, so they compare only between sites with like neighbours, and to about 0.03 electron. A positive imbalance makes Vzz more positive, but uneven p orbitals, which aren't counted, often outweigh it.", "The isomer shift is against Ir metal, from the density at the nucleus by a straight line that is fitted to the measured shifts of 7 sites. So few sites make the known error itself unsure, and five of them are complex ions, which we calculated in salts of our own choice.", "The remaining notes are on the crystal's structure and ground state.", "Another structure of this formula, one from OQMD in space group P2_1/m, lies 16 meV per atom below the crystal."]}, "run_times": {"this_property": ["r²SCAN single point with electric field gradients (4 atoms, 12,348 k-points): 2.8 min on 4 vCPUs (Intel Xeon).", "r²SCAN single point with electric field gradients on a coarser k-mesh as a check (4 atoms, 4,860 k-points): 2.0 min on 4 vCPUs (Intel Xeon).", "r²SCAN single point (4 atoms, 2,646 k-points): 1.9 min on 4 vCPUs (Intel Xeon).", "Together these used 27 vCPU-minutes."]}}